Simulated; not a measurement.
{"formula": "Li6CoV(CO3)2(PO4)2", "space_group": "Pm", "property": "altermagnetism and spin splitting", "method": {"name": "r²SCAN+U (U = 2.3 eV on Co and 1 eV on V)", "program": "dft", "known_error": "Its classing of a given order agreed with a second analysis for all 137 antiferromagnets in our tests, so it is as sure as the calculated order and structure."}, "notes": ["These values belong to the calculated collinear order, which may well not be the real one, and another order would have others.", "In the calculated order, spins are opposed in all of the Co–Co pairs at 4.91 Å and in all of the V–V pairs at 4.91 Å. The real crystal's pattern can be another.", "The remaining notes are on the crystal's structure and ground state.", "In our tests on oxides, the gap in r²SCAN with a U missed measured ones by 0.5 eV on average, and was about as often too wide as too narrow.", "r²SCAN+U can choose the wrong magnetic order, or give one to a crystal that really has none."], "values": {"is_altermagnet": false, "largest_spin_moment_within_a_sphere_μB": 2.61}, "structure": {"cell": {"a": 4.912, "b": 6.44, "c": 8.409, "beta": 96.38}, "sites": [["Li", "1a", 0, 0, 0], ["Li", "1b", 0.3994, 0.5, 0.2077], ["Li", "2c", 0.4682, 0.2296, 0.8288], ["Li", "2c", 0.9334, 0.2671, 0.3798], ["Co", "1a", 0.4135, 0, 0.4349], ["V", "1b", 0.99, 0.5, 0.778], ["C", "1a", 0.5285, 0, 0.1449], ["C", "1b", 0.8674, 0.5, 0.067], ["P", "1a", 0.9338, 0, 0.6949], ["P", "1b", 0.468, 0.5, 0.5131], ["O", "1a", 0.038, 0, 0.5308], ["O", "1a", 0.2775, 0, 0.1722], ["O", "1a", 0.5994, 0, 0.0025], ["O", "1a", 0.6159, 0, 0.6714], ["O", "1a", 0.7118, 0, 0.2685], ["O", "1b", 0.118, 0.5, 0.0367], ["O", "1b", 0.3661, 0.5, 0.6778], ["O", "1b", 0.6817, 0.5, 0.945], ["O", "1b", 0.7852, 0.5, 0.535], ["O", "1b", 0.8022, 0.5, 0.2102], ["O", "2c", 0.0406, 0.1842, 0.8011], ["O", "2c", 0.3608, 0.3132, 0.4083]], "relaxed_in": "r²SCAN+U (U = 2.3 eV on Co and 1 eV on V)", "starting_structure": "a calculated one from the Materials Project"}, "ground_state": {"method": "r²SCAN+U", "program": "dft", "energy_above_hull_meV_per_atom": 72, "magnetic_order": "antiferromagnetic"}, "notes_on_the_results": {"notes": ["It isn't an altermagnet, since a translation takes one spin's atoms to the other's, which makes the two spins' bands the same at every k-point. None of the orders that were searched is one."]}}